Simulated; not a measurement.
{"formula": "TiPdZn", "space_group": "I4mm", "property": "magnetic ordering temperature, exchange couplings and magnons", "method": {"name": "r²SCAN linear response, with a classical Monte Carlo", "program": "The DFT code and UppASD 6.0.2"}, "notes": ["The spins are turned slightly, with all the electrons free to relax, and the energy is mapped on E = −Σ J e·e over pairs of unit vectors, so a positive J favours parallel spins.", "The Curie–Weiss temperature is much rougher than an ordering temperature, and can have the wrong sign where couplings compete.", "A coupling's neighbours are the number of such pairs that an atom of its first site has, on average.", "The remaining notes are on the crystal's structure and ground state.", "r²SCAN can give a metal moments that are too large, or that the real one lacks, and can choose the wrong order."], "caution": "Some of these results are doubtful; see the notes after them.", "structure": {"cell": {"a": 3.254, "c": 8.454}, "sites": [["Ti", "2a", 0, 0, 0], ["Pd", "2a", 0, 0, 0.3283], ["Zn", "2a", 0, 0, 0.6689]], "relaxed_in": "r²SCAN", "starting_structure": "a calculated one from the Open Quantum Materials Database"}, "values": {"neel_temperature_K": 167, "mean_field_temperature_K": 203, "curie_weiss_temperature_K": 133, "model_keeps_the_order": true, "magnon_bandwidth_meV": 257, "fastest_magnon_speed_km_per_s": 30, "mean_spins_with_what_they_induce_μB": {"Ti": 0.64}, "chief_couplings": [{"pair": "Ti–Ti", "distance_Å": 3.25, "neighbours": 4, "spins": "parallel", "J_meV": 7.81}, {"pair": "Ti–Ti", "distance_Å": 4.6, "neighbours": 4, "spins": "parallel", "J_meV": -0.71}, {"pair": "Ti–Ti", "distance_Å": 4.81, "neighbours": 8, "spins": "opposed", "J_meV": -1.11}, {"pair": "Ti–Ti", "distance_Å": 6.51, "neighbours": 4, "spins": "parallel", "J_meV": 1.9}, {"pair": "Ti–Ti", "distance_Å": 6.66, "neighbours": 16, "spins": "opposed", "J_meV": -0.27}, {"pair": "Ti–Ti", "distance_Å": 8.09, "neighbours": 8, "spins": "opposed", "J_meV": 0.37}]}, "ground_state": {"method": "r²SCAN", "program": "dft", "energy_above_hull_meV_per_atom": 28, "magnetic_order": "antiferromagnetic"}, "notes_on_the_results": {"notes": ["In this calculation it is a metal.", "All of one atom's couplings add up to: Ti +52.4 meV. In such a sum each counts as positive where it favours this order. The model fades them out between 12 and 24 Å, and each sum is of the faded ones, though the chief couplings are given whole. In the model, parallel spins lie 9.0 meV per spin above this order, with the structure held.", "In the model this order is stable against every small turn, so no spiral, canting or other order lies lower.", "Moments this small change their size as they turn, which the model leaves out, so the temperatures may be wrong by a factor of two or more.", "The magnons are from linear spin-wave theory without anisotropy. The higher magnons would be broadened by the electrons' spin flips. The model holds these small moments at a fixed size, so its magnons may be far off.", "The response is on a k-mesh of 972 points, with a smearing of 0.1 eV.", "A metal's distant couplings converge slowly. In our test on 142 metals of up to 16 atoms, by the force theorem, a k-mesh 1.5 times as fine, with the couplings faded out by 36 Å, changed the mean-field temperature by a median 1%. It changed those stiffnesses and magnon speeds that we would give as values by a median 3%, and one in ten by over 14%, and it reversed the order's stability against small turns in 9 of the metals.", "The remaining notes are on the crystal's structure and ground state.", "The crystal lies 28 meV per atom above another structure of this formula, one built by analogy with a form of TiPtAl, in space group P6_3/mmc."]}, "run_times": {"this_property": ["r²SCAN single point (6 atoms, 192 k-points, spin-polarised, light settings): 12 s on 4 vCPUs (Intel Xeon).", "r²SCAN single point with exchange couplings (6 atoms, 972 k-points, spin-polarised): 9.7 min on 8 vCPUs (Intel Xeon).", "UppASD, classical Heisenberg Monte Carlo temperature scan with the model's ground state and spin waves (2 spins and 1,276 couplings per cell, supercells of some thousands of spins): 5.4 min on 4 vCPUs (AMD EPYC).", "Together these used 1.7 vCPU-hours."]}}